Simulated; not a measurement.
{"formula": "RbBa2P5O15", "space_group": "Pc", "property": "an insulator's optical gap, which is its quasiparticle gap less the exciton's binding", "method": {"name": "G₀W₀ with the Bethe–Salpeter equation, starting from the crystal as relaxed in r²SCAN", "program": "dft", "as_run": ["Optical gap by G₀W₀ and the Bethe–Salpeter equation, in the DFT code, from r²SCAN's states on its structure from r²SCAN. Spin–orbit coupling, phonons and the ions' screening are left out."], "by_quantity": ["optical gap: G₀W₀ and the Bethe–Salpeter equation, for the lowest exciton, which may be dark or indirect"], "in_general": "The lowest singlet exciton's binding energy is taken off G₀W₀'s gap from r²SCAN, which copper can make 1 eV too low. Spin–orbit coupling, phonons and the ions' screening are left out. The result missed 45 measured optical gaps above 3 eV by 0.4 eV on average, against HSE06's 0.8. It was 0.3 eV too high in d⁰ and f⁰ oxides under 5 eV, probably partly because our basis is incomplete, and averaged 0.3 too low above 5 eV. The DFT code calculates the quasiparticle levels and solves the equation. Our own scripts extrapolate both in k-points and basis, subtract the binding from the gap, and use the Wannier–Mott formula for an exciton that is too wide.", "caveats": ["No parameter was fitted to measurement, but r²SCAN is G₀W₀'s usual start here because it came nearest to measured gaps in tests, which may have included this crystal."]}, "notes": ["Optical gap by G₀W₀ and the Bethe–Salpeter equation, in the DFT code, from r²SCAN's states on its structure from r²SCAN. Spin–orbit coupling, phonons and the ions' screening are left out."], "structure": {"cell": {"a": 8.716, "b": 7.334, "c": 13.935, "beta": 128.48}, "sites": [["Rb", "2a", 0, 0.1412, 0.0004], ["Ba", "2a", 0.1829, 0.3402, 0.3788], ["Ba", "2a", 0.5922, 0.3707, 0.2904], ["P", "2a", 0.0921, 0.3933, 0.6082], ["P", "2a", 0.3924, 0.158, 0.985], ["P", "2a", 0.4161, 0.152, 0.7836], ["P", "2a", 0.7601, 0.3456, 0.6195], ["P", "2a", 0.8058, 0.0494, 0.1866], ["O", "2a", 0.1987, 0.455, 0.1986], ["O", "2a", 0.2353, 0.2242, 0.646], ["O", "2a", 0.2953, 0.013, 0.4789], ["O", "2a", 0.3289, 0.2117, 0.8533], ["O", "2a", 0.361, 0.3239, 0.0338], ["O", "2a", 0.4242, 0.049, 0.2773], ["O", "2a", 0.5777, 0.3591, 0.4899], ["O", "2a", 0.5896, 0.2674, 0.8291], ["O", "2a", 0.621, 0.1231, 0.0555], ["O", "2a", 0.7587, 0.1634, 0.6816], ["O", "2a", 0.8112, 0.1244, 0.2882], ["O", "2a", 0.8167, 0.4961, 0.7075], ["O", "2a", 0.9364, 0.2987, 0.616], ["O", "2a", 0.979, 0.0825, 0.1922], ["O", "2a", 0.9947, 0.435, 0.4769]], "relaxed_in": "r²SCAN", "starting_structure": "a measured one from the Crystallography Open Database"}, "values": {"optical_gap_by_G₀W₀_and_the_Bethe–Salpeter_equation_in_eV": 7.7, "energy_of_the_lowest_direct_exciton_by_G₀W₀_and_the_Bethe–Salpeter_equation_in_eV": 7.71, "excess_of_the_least_direct_gap_over_the_band_gap_by_G₀W₀_before_the_exciton_in_eV": 0.01, "binding_energy_of_the_exciton_that_the_optical_gap_counts_in_eV": 1.1, "band_gap_by_G₀W₀_before_the_exciton_in_eV": 8.8, "is_found_to_have_a_dark_or_weak_lowest_exciton_with_no_bright_line_within_0.4_eV_(counted_as_no_if_its_brightness_isn't_calculated)": true}, "notes_on_the_results": {"notes": ["Band gap by G₀W₀: 8.80 eV, indirect, from the zone-boundary point k = (0.5, 0.5, 0) to Γ. The least direct gap is 8.81 eV, at Γ. Other k-points, in another valley or along a flat band, lie so near an edge in energy that whether the gap is direct is too close to tell. Taken at face value, the valence band is about as high at the zone-boundary point k = (0, 0.5, 0) as at the zone-boundary point k = (0.5, 0.5, 0). Here k is in the reciprocal axes of the conventional cell.", "On r²SCAN's bands, all moved by one shift, the equation binds the lowest singlet exciton by 1.15 eV below the least direct gap, with an electronic permittivity of 2.34 in the random-phase approximation, after numerical corrections to the 1.09 and 1.07 eV that meshes of 12 and 24 k-points give. On G₀W₀'s own levels, by a run on a coarse mesh, that becomes 1.10 eV.", "The lowest singlet is weak, with an oscillator strength of about 0.05 per nm³, under the 0.1 that counts as bright. It sets the optical gap all the same, since it can still absorb a little, by itself or with a phonon. Where the first bright line lies isn't settled.", "Optical gap: 7.70 eV, with a numerical error of about 0.12 eV. The binding energy is taken off the band gap, which lies a little under the least direct one."], "on_the_method": {"uncertainty_of_the_calculation": {"optical gap": "0.12 eV"}}}, "run_times": {"this_calculation": ["G₀W₀@r²SCAN quasiparticle energies with their ground state, 2 runs (46 atoms): 41 s (2 k-points, 1,848 bands, 105 eV screening cutoff) and 2.4 min (4 k-points, 1,727 bands, 100 eV screening cutoff) on 16 vCPUs.", "G₀W₀@r²SCAN quasiparticle energies with their ground state, 3 runs (46 atoms): from 52 s (8 k-points, 1,727 bands, 100 eV screening cutoff) to 2.9 min (2 k-points, 6,782 bands, 260 eV screening cutoff) on 60 vCPUs (AMD EPYC), summing to 4.7 min.", "G₀W₀@r²SCAN quasiparticle energies with their ground state (46 atoms, 2 k-points, 1,727 bands, 100 eV screening cutoff): 2.6 min on 4 vCPUs (Intel Xeon).", "r²SCAN single point with band energies, 3 runs (46 atoms): from 11 s (18 k-points, bands at 1 k-point) to 63 s (75 k-points, bands at 10 k-points) on 16 vCPUs, summing to 2.2 min.", "r²SCAN DFPT permittivity and Born charges with their ground state (46 atoms, 24 k-points): 4.4 min on 16 vCPUs (AMD EPYC).", "BSE@r²SCAN singlet and triplet excitons with their ground state and RPA screening, 4 runs (46 atoms, 40 valence and 11 conduction bands, 560 empty bands in the screening, 50 eV screening cutoff): from 88 s (8 k-points) to 20 min (24 k-points) on 16 vCPUs, summing to 33 min.", "BSE@r²SCAN singlet and triplet excitons with their ground state and RPA screening (46 atoms, 8 k-points, 80 valence and 35 conduction bands, 1,827 empty bands in the screening, 110 eV screening cutoff): 32 min on 32 vCPUs (Intel Xeon).", "BSE@G₀W₀@r²SCAN singlet exciton with its quasiparticle energies and ground state (46 atoms, 12 k-points, 40 valence and 11 conduction bands, 1,583 empty bands in the screening, 100 eV screening cutoff): 1.7 h on 16 vCPUs (Intel Xeon).", "Together these used 61 vCPU-hours."]}}